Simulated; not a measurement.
{"formula": "C12H7CeN2O7", "space_group": "Cc", "property": "Bader charges", "method": {"name": "r²SCAN+rVV10, with Bader's analysis of the density", "program": "our DFT code", "known_error": "In our tests on over 100 crystals, our DFT code's and VASP's mean charges of an element differed by 0.01 e in the median, and by about 0.3 e at most, in perchlorates, where our DFT code's match a calculation with all the electrons."}, "notes": ["Sites are numbered by element in the order of the structure's list, and are given only where an element's atoms differ by 0.05 e or more.", "A Bader charge is not an oxidation state: in a salt it's usually smaller, and in an alloy it also counts how the atoms share the space.", "Our own script averages the atoms' charges, and gives any maximum of the density on a bond between two like atoms of a non-metal or metalloid to those atoms.", "The remaining notes are on the crystal's structure and ground state.", "r²SCAN leaves the 4f electron of trivalent Ce at the Fermi level, which can make an insulator a metal. A partly filled 4f shell has several states in r²SCAN, and a calculation can end in one that is up to 0.1 eV per atom above the lowest.", "Beside the open 4f shell of trivalent Ce, Eu or Yb, the gap in r²SCAN+rVV10 usually opens at the 4f levels, and was 4 to 8 times too narrow in our tests on five oxides.", "r²SCAN+rVV10 can choose the wrong magnetic order, or give one to a crystal that really has none."], "caution": "The crystal's structure or ground state is in some doubt; see the notes after the results.", "structure": {"cell": {"a": 17.427, "b": 10.584, "c": 6.764, "beta": 111.08}, "sites": [["Ce", "4a", 0.0011, 0.2486, -0.0044], ["C", "4a", 0.0086, 0.4443, 0.4053], ["C", "4a", 0.0746, 0.0005, 0.7884], ["C", "4a", 0.0903, 0.4569, 0.5786], ["C", "4a", 0.137, 0.3513, 0.6699], ["C", "4a", 0.1527, 0.0727, 0.3417], ["C", "4a", 0.193, 0.4036, 0.2754], ["C", "4a", 0.2119, 0.2688, 0.3305], ["C", "4a", 0.2146, 0.3696, 0.8168], ["C", "4a", 0.2291, 0.0174, 0.4475], ["C", "4a", 0.2449, 0.4921, 0.8707], ["C", "4a", 0.2926, 0.2169, 0.4259], ["C", "4a", 0.2989, 0.089, 0.487], ["O", "4a", 0.0074, 0.0545, 0.187], ["O", "4a", 0.0801, 0.1138, 0.8496], ["O", "4a", 0.3198, 0.4972, 0.5167], ["O", "4a", 0.3588, 0.2841, 0.4539], ["O", "4a", 0.4149, 0.2798, 0.095], ["O", "4a", 0.4659, 0.9573, 0.844], ["O", "4a", 0.4874, 0.1637, 0.8237], ["N", "4a", 0.1169, 0.4252, 0.1338], ["N", "4a", 0.1455, 0.1943, 0.2853], ["H", "4a", 0.1122, 0.2578, 0.6233], ["H", "4a", 0.2323, 0.0806, 0.9953], ["H", "4a", 0.2543, 0.2914, 0.8939], ["H", "4a", 0.3429, 0.4086, 0.5035], ["H", "4a", 0.3593, 0.0487, 0.5665], ["H", "4a", 0.3925, 0.3649, 0.0614], ["H", "4a", 0.4386, 0.2574, -0.0108]], "relaxed_in": "r²SCAN+rVV10", "starting_structure": "a measured one from the Crystallography Open Database"}, "values": {"mean_charges_e": {"Ce": 2.28, "C": 0.57, "O": -1.27, "N": -1.33, "H": 0.33}, "charges_of_unlike_sites_e": {"C1": 1.72, "C2": 1.71, "C3": 0.53, "C4": -0.02, "C5": 0.54, "C6": 0.55, "C7": 0.54, "C8": -0.01, "C9": -0.02, "C10": 0.65, "C11": 0.72, "C12": -0.02, "O1": -1.27, "O2": -1.29, "O3": -1.23, "O4": -1.27, "O5": -1.24, "O6": -1.27, "O7": -1.29, "H1": 0.12, "H2": 0.09, "H3": 0.09, "H4": 0.66, "H5": 0.13, "H6": 0.63, "H7": 0.62}, "mean_basin_volumes_Å3": {"Ce": 17.8, "C": 8.4, "O": 16.3, "N": 12.1, "H": 4.2}}, "ground_state": {"method": "r²SCAN+rVV10", "program": "our DFT code", "energy_above_hull_meV_per_atom": 184, "magnetic_order": "ferromagnetic", "kind_of_order_is_decided_in_this_method": false}, "notes_on_the_results": {"notes": ["The remaining notes are on the crystal's structure and ground state.", "The magnetic order is undecided, since the lowest states are too close to rank with confidence.", "The magnetic order is in doubt, since the runs that ranked the orders may have filled the orbitals differently."]}, "run_times": {"this_property": ["Our DFT code, r²SCAN+rVV10 single point with Bader charges (58 atoms, 72 k-points, spin-polarised): 11 min on 16 vCPUs (Intel Xeon)."]}}